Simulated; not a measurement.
{"property": "migration barrier of a dopant or an impurity", "host": "Al2O3", "host_structure": "θ-phase", "guest": "Cr", "defect": "interstitial Cr", "charge": 0, "unpaired_electrons": 4, "choice_of_charge": "A rough first look in r²SCAN tried the charges +3, +2, +1 and 0. This one was taken as the lowest of those over part of the gap. It needn't be the stable one at a given Fermi level.", "definition": "The highest point of the lowest path that was found on which the guest can travel without end in at least one direction, counted from the defect's lowest form (a form is a relaxed local minimum), at a fixed charge and spin. As for diffusion in equilibrium, the path needn't pass through that form, though a guest that starts there has to get out of it first. The guest may take a host atom's site while that atom stays beside it (within 3.3 Å for the lowest form, unless the path has a lower one, and about 4.7 Å on the way, or 0.3 Å more in the larger cell). It leaves out the energy to form the defect, and any trapping at others.", "method": "Plane-wave PAW DFT in our DFT code, on the host's r²SCAN lattice, with the supercell fixed and all atoms free. Forms were relaxed from many starts and joined by climbing-image elastic bands, in r²SCAN at 420 eV, in 100 sites with one mean-value k-point. The search then went on from its low forms and hops in 240 sites with the Γ point. In all it took 203 relaxations and 166 bands in r²SCAN. r²SCAN's barrier is from single points on the deciding structures, at 520 eV with one mean-value k-point. HSE06's adds to each of those the change from r²SCAN to HSE06 in the 100-site cell, where both relaxed the forms and the bands. HSE06 had no search of its own. The number of unpaired electrons was held, and a path on which it changes could be lower. There is no zero-point, thermal, spin–orbit or added dispersion term.", "known_errors": "Against measured barriers of interstitials, r²SCAN missed 13 in covalent semiconductors, mostly silicon, by 0.11 eV on average (at worst 0.75 too low); 5 of H, Li and He in TiO₂, SnO₂ and In₂O₃ by 0.42 eV on average (at worst 1.15 too low); and 10 loosely measured ones, most in nitrides, by 0.43 eV on average (at worst 1.15 too low). HSE06 did about as well. None was of a halogen or in HfO₂, ZrO₂ or Al₂O₃, and a measured barrier can include trapping or be along a harder direction. The search can miss a lower form or path. A second one, with other random starts and twice the effort, moved 3 of 97 barriers by over 0.1 eV. VASP, on the same structures, came within 0.02 eV of 18 r²SCAN barriers of closed-shell defects in hosts with a gap, on average, and 0.11 at worst.", "migration_barrier_eV": {"r2SCAN": 0.09, "HSE06": 0.11}, "r2SCAN_barrier_is_for_travel": "along [0 1 0]", "directions": {"about": "These are r²SCAN's as relaxed, and those by extent count from form A. Directions and planes are in the conventional cell, and stand for their equivalents, which together may span more dimensions than one path does. All but the lowest had a lighter search, and so are upper bounds.", "r2SCAN_barriers_by_extent_of_travel_eV": {"along [0 1 0]": 0.09, "within the (2 0 1) plane": 2.52, "in all three dimensions": 2.58}}, "path": {"about": "Structures and energies here are r²SCAN's as relaxed, before the final single points, and energies count from form A. A letter stands for all of a form's copies by symmetry, and a hop may be taken either way. Up to five of the lowest forms are listed, with those on the path. Other atoms than those named may lie well off their sites.", "forms": {"A": {"r2SCAN_energy_eV": 0.0, "is": "Cr between the sites. Nearest to the guest are 2 O at 1.89 to 1.90 Å, 2 O at 2.27 to 2.33 Å and 2 Al at 2.28 to 2.35 Å."}, "B": {"r2SCAN_energy_eV": 0.2, "is": "Cr between the sites. Nearest to the guest are 2 O at 1.94 Å, 2 O at 2.19 to 2.21 Å and 1 Al at 2.29 Å."}, "C": {"r2SCAN_energy_eV": 1.32, "is": "Cr between the sites. Nearest to the guest are 4 O at 1.87 to 2.20 Å and 1 Al at 2.28 Å."}, "D": {"r2SCAN_energy_eV": 1.79, "is": "Cr between the sites. Nearest to the guest are 2 O at 1.89 Å, 2 O at 2.15 to 2.21 Å and 1 Al at 2.27 Å."}, "E": {"r2SCAN_energy_eV": 1.99, "is": "Cr between the sites. Nearest to the guest are 3 O at 1.84 to 2.08 Å and 1 Al at 2.27 Å."}}, "hops": [{"hop": 1, "between": ["A", "A"], "largest_moves": "Cr by 0.8 Å", "r2SCAN_energies_along_it_eV": [0.0, 0.04, 0.09, 0.04, 0.0], "is_the_highest": true}, {"hop": 2, "between": ["A", "A"], "largest_moves": "Cr by 0.7 Å", "r2SCAN_energies_along_it_eV": [0.0, 0.05, 0.06, 0.03, 0.0]}], "a_sequence_of_hops_that_repeats": [1, 2], "at_the_highest_saddle": "Nearest to the guest are 3 O at 1.90 to 2.03 Å, 1 Al at 2.25 Å and 1 O at 2.32 Å."}, "other_spins_with_energies_over_this_lowest_form": [{"unpaired_electrons": 2, "lowest_form_eV": {"r2SCAN_in_the_smaller_cell": 0.51}, "top_of_its_path_eV": {"r2SCAN_in_the_smaller_cell": 0.86}}], "r2SCAN_as_relaxed_by_sites_in_the_supercell_eV": {"100": 0.08, "240": 0.09, "100, for the larger cell's form and saddle": 0.09}, "structures": {"about": "The cells are the host's r²SCAN ones. The atoms are those within 4.5 Å of the guest, in Å from it, as r²SCAN relaxed them. The saddle needn't lie beside the lowest form.", "space_group": "C2/m (12)", "conventional_cell_ang": [[11.807, 0.0, 0.0], [0.0, 2.909, 0.0], [-1.365, 0.0, 5.451]], "supercell_ang": [[2.729, 8.728, -10.903], [2.729, -8.728, -10.903], [-13.171, 0.0, 5.451]], "lowest_form": ["Cr 0.00 0.00 0.00", "O -1.65 -0.49 0.79", "O 1.50 1.06 -0.49", "O 1.25 -1.83 -0.47", "Al -1.96 -0.41 -1.09", "O -0.46 -0.44 -2.24", "Al 1.60 0.97 1.42", "Al 1.71 -0.44 -1.73", "Al 1.52 -1.75 1.31", "Al -1.66 1.07 1.99", "O 0.23 1.08 2.66", "O -1.33 2.50 0.82", "Al -1.65 2.44 -0.91", "O 2.63 -0.43 1.69", "O 0.21 -1.88 2.57", "Al -1.66 -1.92 1.97", "O -2.74 1.11 -1.29", "O -0.35 2.46 -2.17", "Al 1.53 2.53 -1.59", "O 1.64 1.00 -2.97", "O -2.70 -1.95 -1.28", "O -1.29 -3.32 0.78", "O 3.44 -0.44 -1.26", "Al -0.24 1.02 -3.55", "O -1.78 -0.41 3.30", "Al -1.68 -3.33 -0.93", "O 1.64 -1.86 -2.96", "O 2.48 2.48 1.62", "Al 1.47 -3.33 -1.56", "Al 0.07 -0.40 3.94", "O -0.37 -3.30 -2.17", "O -3.49 1.07 1.62", "Al -0.25 -1.86 -3.55", "O 1.16 3.93 -0.41", "O -3.50 -1.92 1.64", "O 2.45 -3.25 1.58", "O 3.36 2.53 -1.27", "Al 1.53 3.92 1.31", "Al 4.28 1.07 -0.91"], "highest_saddle": ["Cr 0.00 0.00 0.00", "O 1.71 0.00 -0.83", "O -1.35 -1.42 0.50", "O -1.35 1.42 0.50", "Al 1.96 0.00 1.09", "O 0.46 0.00 2.27", "Al -1.54 -1.35 -1.35", "Al -1.54 1.35 -1.35", "Al -1.72 0.00 1.77", "Al 1.68 -1.49 -1.98", "Al 1.68 1.49 -1.98", "O -0.21 -1.48 -2.61", "O -0.21 1.48 -2.61", "O -2.62 0.00 -1.68", "O 1.31 -2.90 -0.79", "O 1.31 2.90 -0.79", "O 2.73 -1.53 1.29", "O 2.73 1.53 1.29", "Al 1.68 -2.89 0.93", "Al 1.68 2.89 0.93", "O 0.37 -2.87 2.17", "O 0.37 2.87 2.17", "Al -1.49 -2.92 1.58", "Al -1.49 2.92 1.58", "O -3.44 0.00 1.27", "O -1.64 -1.43 2.98", "O -1.64 1.43 2.98", "O 1.79 0.00 -3.31", "Al 0.25 -1.44 3.56", "Al 0.25 1.44 3.56", "Al -0.05 0.00 -3.93", "O -2.45 -2.86 -1.59", "O -2.45 2.86 -1.59", "O 3.51 -1.50 -1.63", "O 3.51 1.50 -1.63"]}, "warnings_in_any_run_including_those_set_aside": {"cutoff_below_recommended": "The cutoff of 420 eV is below the recommended 500 eV.", "changed_orbitals": "An atom's p, d or f electrons moved to other orbitals or atoms between two SCF runs.", "changed_spin": "The magnetic moment of an atom or the cell changed by 0.3 Bohr magnetons between two SCF runs.", "neb_electronic_states": "The barrier may be based on energies from two different electronic states.", "neb_end_point": "The last end point is at least 0.990 eV higher than another geometry on the same side of the energy maximum, so the barrier from this end point is underestimated.", "barrier_in_doubt": "The path is highest at an end point, so it has no barrier, to the accuracy of force_tolerance.", "band_order_not_read": "Two electronic states cross at the path's highest point."}, "run_times": ["a first look at one charge, with several r²SCAN relaxations side by side, in our DFT code (101 atoms): 491 s on 16 vCPUs (AMD EPYC).", "a stretch of the search, which is many r²SCAN relaxations and elastic bands, in our DFT code, 8 runs (101 to 241 atoms): 332 to 7,732 s each on 16 vCPUs (AMD EPYC, Intel Xeon).", "r²SCAN single point, in our DFT code, 8 runs (101 atoms): 16 to 28 s each on 16 vCPUs (AMD EPYC, Intel Xeon).", "r²SCAN single point, at the higher cutoff and on the finer mesh, in our DFT code, 4 runs (241 atoms): 56 to 79 s each on 16 vCPUs (AMD EPYC).", "relaxations in r²SCAN and then in HSE06, in our DFT code, 2 runs (101 atoms): 159 to 167 s each on 16 vCPUs (AMD EPYC).", "elastic bands in r²SCAN and then in HSE06, with their ends' relaxations, in our DFT code, 2 runs (101 atoms): 640 to 675 s each on 16 vCPUs (AMD EPYC).", "HSE06 single point, in our DFT code (101 atoms): 83 s on 16 vCPUs (AMD EPYC)."]}